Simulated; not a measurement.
{"formula": "CaCuP2", "space_group": "Cmcm", "property": "plasma frequency and Fermi velocity", "method": {"name": "r²SCAN", "program": "The DFT code and BoltzTraP2 26.3.1", "known_error": "In our tests on 28 metals, its plasma frequencies missed the measured ones by 13% in the median and were mostly too high, most of all in the magnets Fe and FeSn, at 1.7 and 2.6 times the measured."}, "notes": ["BoltzTraP2 interpolated the bands from 302 irreducible k-points. The sums over the Fermi surface are at 300 K, without spin–orbit coupling. The plasma frequency is Drude's, unscreened. All electrons are taken to have one mean free path λ, which isn't calculated. Correlations that make electrons heavier are left out."], "values": {"plasma_frequency_eV": 6.11, "rms_fermi_velocity_1e5_m_per_s": 10.0, "resistivity_times_mean_free_path_1e-16_ohm_m2": 14.0, "lowest_plasma_frequency_eV": 1.47, "highest_plasma_frequency_eV": 8.71, "resistivity_times_mean_free_path_along_best_axis_1e-16_ohm_m2": 7.59, "resistivity_times_mean_free_path_along_worst_axis_1e-16_ohm_m2": 159}, "structure": {"cell": {"a": 4.119, "b": 15.545, "c": 4.339}, "sites": [["Ca", "4c", 0, 0.1045, 0.25], ["Cu", "4c", 0, 0.322, 0.25], ["P", "4c", 0, 0.4704, 0.25], ["P", "4c", 0, 0.7471, 0.25]], "relaxed_in": "r²SCAN", "starting_structure": "a calculated one from the Alexandria database"}, "ground_state": {"method": "r²SCAN", "program": "dft", "energy_above_hull_meV_per_atom": 121, "magnetic_order": "none"}, "notes_on_the_results": {"notes": ["The plasma frequency is 8.71 eV along c, 5.84 along a and 1.47 along b, with a root mean square of 6.11. On their own k-mesh, these sums have 0.25 states per eV and atom at the Fermi level.", "The resistivity times λ is 7.59 × 10⁻¹⁶ Ω m² along c, 13.2 along a and 159 along b, with a harmonic mean of 14.0."]}, "run_times": {"this_property": ["r²SCAN single point with band energies (8 atoms, 336 k-points, bands at 112 k-points): 14 s on 4 vCPUs (AMD EPYC).", "r²SCAN single point with band energies, 2 runs (8 atoms, 336 k-points): 10 s (bands at 302 k-points) and 15 s (bands at 320 k-points) on 16 vCPUs (AMD EPYC).", "BoltzTraP2, band interpolation and Boltzmann transport, 2 runs (8 atoms, 5 bands): 8 s (112 irreducible k-points) and 8 s (302 irreducible k-points) on 4 vCPUs (Intel Xeon).", "Together these used 8.7 vCPU-minutes."]}}